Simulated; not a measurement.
{"series": "Ions by the loss of X from InBrX, in the gas", "what_changes": "the ligand X", "about": "These values are gathered from the members' own records, and the series may have further members that aren't given here. A pair of members is compared in the methods that have both. The methods disagree on it if two put it in opposite orders, each by more than any stated margin, and it's otherwise too close to tell if one is within that margin. Signs are counted likewise. A percentage is null where the mean size is within the margin. Agreement between methods doesn't show that they're right.", "quantities": [{"quantity": "the threshold at 0 K of dissociative attachment, with the electron on what is lost, in eV", "methods_and_checks": ["A threshold is the least energy that an electron has to bring for the parts at rest, with no barrier or resonance calculated, and a negative one means that the step gives out energy. Single points in PySCF, in a triple-zeta basis with diffuse functions (quadruple zeta for CCSD(T)), on ωB97X-D3(BJ) structures, with a shared spin–orbit shift and, unless the value is vertical, zero-point energy. A member may never have been made. Each ion has the lowest form that any start reached. Other isomers weren't searched for, and may lie lower. Thresholds of attachment aren't checked against measurements."], "members": [{"member": "e⁻ + InHBr → InBr + H⁻ (X = H)", "ωB97M-V": 0.08, "PBE0-D3(BJ)": 0.23, "r²SCAN-D4": 0.27, "B2GP-PLYP-D3(BJ)": 0.15, "CCSD(T)": 0.03}, {"member": "e⁻ + InMeBr → InBr + CH3⁻ (X = Me)", "ωB97M-V": 0.58, "PBE0-D3(BJ)": 0.72, "r²SCAN-D4": 0.73, "B2GP-PLYP-D3(BJ)": 0.56, "CCSD(T)": 0.5}, {"member": "e⁻ + InFBr → InBr + F⁻ (X = F)", "ωB97M-V": -0.56, "PBE0-D3(BJ)": -0.49, "r²SCAN-D4": -0.33, "B2GP-PLYP-D3(BJ)": -0.69, "CCSD(T)": -0.62}, {"member": "e⁻ + InClBr → InBr + Cl⁻ (X = Cl)", "ωB97M-V": -1.65, "PBE0-D3(BJ)": -1.54, "r²SCAN-D4": -1.47, "B2GP-PLYP-D3(BJ)": -1.69, "CCSD(T)": -1.7}, {"member": "e⁻ + InBr2 → InBr + Br⁻ (X = Br)", "ωB97M-V": -1.85, "PBE0-D3(BJ)": -1.72, "r²SCAN-D4": -1.66, "B2GP-PLYP-D3(BJ)": -1.85, "CCSD(T)": -1.91}, {"member": "e⁻ + InBrI → InBr + I⁻ (X = I)", "ωB97M-V": -2.1, "PBE0-D3(BJ)": -1.95, "r²SCAN-D4": -1.91, "B2GP-PLYP-D3(BJ)": -2.02, "CCSD(T)": -2.15}], "agreement": {"margin": 0.05, "all methods": {"on_each_member's_sign": {"agree": 5, "disagree": 0, "too_close_to_tell": 1}, "on_each_pair's_order": {"agree": 15, "disagree": 0}}, "PBE0-D3(BJ) against ωB97M-V": {"on_each_member's_sign": {"agree": 6, "disagree": 0}, "on_each_pair's_order": {"agree": 15, "disagree": 0}, "mean_difference": 0.125, "mean_absolute_difference_as_percent_of_the_mean_size": 11.0, "mean_absolute_difference_in_changes_between_members_as_percent_of_their_mean_size": 2.6}, "r²SCAN-D4 against ωB97M-V": {"on_each_member's_sign": {"agree": 6, "disagree": 0}, "on_each_pair's_order": {"agree": 15, "disagree": 0}, "mean_difference": 0.188, "mean_absolute_difference_as_percent_of_the_mean_size": 16.6, "mean_absolute_difference_in_changes_between_members_as_percent_of_their_mean_size": 2.1}, "B2GP-PLYP-D3(BJ) against ωB97M-V": {"on_each_member's_sign": {"agree": 6, "disagree": 0}, "on_each_pair's_order": {"agree": 15, "disagree": 0}, "mean_difference": -0.00667, "mean_absolute_difference_as_percent_of_the_mean_size": 5.0, "mean_absolute_difference_in_changes_between_members_as_percent_of_their_mean_size": 6.9}, "CCSD(T) against ωB97M-V": {"on_each_member's_sign": {"agree": 5, "disagree": 0, "too_close_to_tell": 1}, "on_each_pair's_order": {"agree": 15, "disagree": 0}, "mean_difference": -0.0583, "mean_absolute_difference_as_percent_of_the_mean_size": 5.1, "mean_absolute_difference_in_changes_between_members_as_percent_of_their_mean_size": 0.9}}}, {"quantity": "the threshold at 0 K of dissociative ionisation, in eV", "methods_and_checks": ["A threshold is the least energy that an electron has to bring for the parts at rest, with no barrier or resonance calculated, and a negative one means that the step gives out energy. Single points in PySCF, in a triple-zeta basis with diffuse functions (quadruple zeta for CCSD(T)), on ωB97X-D3(BJ) structures, with a shared spin–orbit shift and, unless the value is vertical, zero-point energy. A member may never have been made. Each ion has the lowest form that any start reached. Other isomers weren't searched for, and may lie lower. The check that follows covers only the members that are marked as within it. On 16 measured thresholds of dissociative ionisation (of halomethanes, three hydrides and three carbonyls), ωB97M-V is off by a mean of 0.25 eV (2.1%), which passes the limit of 3% that was set beforehand, as do its trends."], "members": [{"member": "e⁻ + InHBr → InBr⁺ + H + 2 e⁻ (X = H)", "ωB97M-V": 10.05, "PBE0-D3(BJ)": 9.95, "r²SCAN-D4": 10.11, "B2GP-PLYP-D3(BJ)": 9.89, "CCSD(T)": 10.02}, {"member": "e⁻ + InMeBr → InBr⁺ + CH3 + 2 e⁻ (X = Me)", "ωB97M-V": 9.85, "PBE0-D3(BJ)": 9.79, "r²SCAN-D4": 9.76, "B2GP-PLYP-D3(BJ)": 9.74, "CCSD(T)": 9.82}, {"member": "e⁻ + InFBr → InBr⁺ + F + 2 e⁻ (X = F)", "ωB97M-V": 11.98, "PBE0-D3(BJ)": 11.87, "r²SCAN-D4": 12.11, "B2GP-PLYP-D3(BJ)": 11.89, "CCSD(T)": 11.98}, {"member": "e⁻ + InClBr → InBr⁺ + Cl + 2 e⁻ (X = Cl)", "ωB97M-V": 11.15, "PBE0-D3(BJ)": 11.13, "r²SCAN-D4": 11.27, "B2GP-PLYP-D3(BJ)": 11.04, "CCSD(T)": 11.09}, {"member": "e⁻ + InBr2 → InBr⁺ + Br + 2 e⁻ (X = Br)", "ωB97M-V": 10.6, "PBE0-D3(BJ)": 10.68, "r²SCAN-D4": 10.82, "B2GP-PLYP-D3(BJ)": 10.62, "CCSD(T)": 10.61}, {"member": "e⁻ + InBrI → InBr⁺ + I + 2 e⁻ (X = I)", "ωB97M-V": 10.04, "PBE0-D3(BJ)": 10.16, "r²SCAN-D4": 10.25, "B2GP-PLYP-D3(BJ)": 10.13, "CCSD(T)": 10.05}], "agreement": {"margin": 0.05, "all methods": {"on_each_member's_sign": {"agree": 6, "disagree": 0}, "on_each_pair's_order": {"agree": 14, "disagree": 0, "too_close_to_tell": 1}}, "PBE0-D3(BJ) against ωB97M-V": {"on_each_member's_sign": {"agree": 6, "disagree": 0}, "on_each_pair's_order": {"agree": 14, "disagree": 0, "too_close_to_tell": 1}, "mean_difference": -0.015, "mean_absolute_difference_as_percent_of_the_mean_size": 0.8, "mean_absolute_difference_in_changes_between_members_as_percent_of_their_mean_size": 11.9}, "r²SCAN-D4 against ωB97M-V": {"on_each_member's_sign": {"agree": 6, "disagree": 0}, "on_each_pair's_order": {"agree": 14, "disagree": 0, "too_close_to_tell": 1}, "mean_difference": 0.108, "mean_absolute_difference_as_percent_of_the_mean_size": 1.3, "mean_absolute_difference_in_changes_between_members_as_percent_of_their_mean_size": 13.8}, "B2GP-PLYP-D3(BJ) against ωB97M-V": {"on_each_member's_sign": {"agree": 6, "disagree": 0}, "on_each_pair's_order": {"agree": 14, "disagree": 0, "too_close_to_tell": 1}, "mean_difference": -0.06, "mean_absolute_difference_as_percent_of_the_mean_size": 0.9, "mean_absolute_difference_in_changes_between_members_as_percent_of_their_mean_size": 11.4}, "CCSD(T) against ωB97M-V": {"on_each_member's_sign": {"agree": 6, "disagree": 0}, "on_each_pair's_order": {"agree": 14, "disagree": 0, "too_close_to_tell": 1}, "mean_difference": -0.0167, "mean_absolute_difference_as_percent_of_the_mean_size": 0.2, "mean_absolute_difference_in_changes_between_members_as_percent_of_their_mean_size": 3.4}}}, {"quantity": "the threshold at 0 K of dissociative attachment, with the electron on what remains, in eV", "methods_and_checks": ["A threshold is the least energy that an electron has to bring for the parts at rest, with no barrier or resonance calculated, and a negative one means that the step gives out energy. Single points in PySCF, in a triple-zeta basis with diffuse functions (quadruple zeta for CCSD(T)), on ωB97X-D3(BJ) structures, with a shared spin–orbit shift and, unless the value is vertical, zero-point energy. A member may never have been made. Each ion has the lowest form that any start reached. Other isomers weren't searched for, and may lie lower. Thresholds of attachment aren't checked against measurements."], "members": [{"member": "e⁻ + InHBr → InBr⁻ + H (X = H)", "ωB97M-V": 0.31, "PBE0-D3(BJ)": 0.21, "r²SCAN-D4": 0.3, "B2GP-PLYP-D3(BJ)": 0.16, "CCSD(T)": 0.21}, {"member": "e⁻ + InMeBr → InBr⁻ + CH3 (X = Me)", "ωB97M-V": 0.1, "PBE0-D3(BJ)": 0.05, "r²SCAN-D4": -0.05, "B2GP-PLYP-D3(BJ)": 0.01, "CCSD(T)": 0.01}, {"member": "e⁻ + InFBr → InBr⁻ + F (X = F)", "ωB97M-V": 2.24, "PBE0-D3(BJ)": 2.13, "r²SCAN-D4": 2.31, "B2GP-PLYP-D3(BJ)": 2.16, "CCSD(T)": 2.18}, {"member": "e⁻ + InClBr → InBr⁻ + Cl (X = Cl)", "ωB97M-V": 1.4, "PBE0-D3(BJ)": 1.39, "r²SCAN-D4": 1.46, "B2GP-PLYP-D3(BJ)": 1.32, "CCSD(T)": 1.29}, {"member": "e⁻ + InBr2 → InBr⁻ + Br (X = Br)", "ωB97M-V": 0.85, "PBE0-D3(BJ)": 0.94, "r²SCAN-D4": 1.02, "B2GP-PLYP-D3(BJ)": 0.89, "CCSD(T)": 0.81}, {"member": "e⁻ + InBrI → InBr⁻ + I (X = I)", "ωB97M-V": 0.29, "PBE0-D3(BJ)": 0.42, "r²SCAN-D4": 0.44, "B2GP-PLYP-D3(BJ)": 0.4, "CCSD(T)": 0.25}], "agreement": {"margin": 0.05, "all methods": {"on_each_member's_sign": {"agree": 5, "disagree": 0, "too_close_to_tell": 1}, "on_each_pair's_order": {"agree": 14, "disagree": 0, "too_close_to_tell": 1}}, "PBE0-D3(BJ) against ωB97M-V": {"on_each_member's_sign": {"agree": 5, "disagree": 0, "too_close_to_tell": 1}, "on_each_pair's_order": {"agree": 14, "disagree": 0, "too_close_to_tell": 1}, "mean_difference": -0.00833, "mean_absolute_difference_as_percent_of_the_mean_size": 9.4, "mean_absolute_difference_in_changes_between_members_as_percent_of_their_mean_size": 12.4}, "r²SCAN-D4 against ωB97M-V": {"on_each_member's_sign": {"agree": 5, "disagree": 0, "too_close_to_tell": 1}, "on_each_pair's_order": {"agree": 14, "disagree": 0, "too_close_to_tell": 1}, "mean_difference": 0.0483, "mean_absolute_difference_as_percent_of_the_mean_size": 11.8, "mean_absolute_difference_in_changes_between_members_as_percent_of_their_mean_size": 14.3}, "B2GP-PLYP-D3(BJ) against ωB97M-V": {"on_each_member's_sign": {"agree": 5, "disagree": 0, "too_close_to_tell": 1}, "on_each_pair's_order": {"agree": 14, "disagree": 0, "too_close_to_tell": 1}, "mean_difference": -0.0417, "mean_absolute_difference_as_percent_of_the_mean_size": 10.6, "mean_absolute_difference_in_changes_between_members_as_percent_of_their_mean_size": 11.6}, "CCSD(T) against ωB97M-V": {"on_each_member's_sign": {"agree": 5, "disagree": 0, "too_close_to_tell": 1}, "on_each_pair's_order": {"agree": 14, "disagree": 0, "too_close_to_tell": 1}, "mean_difference": -0.0733, "mean_absolute_difference_as_percent_of_the_mean_size": 8.5, "mean_absolute_difference_in_changes_between_members_as_percent_of_their_mean_size": 3.8}}}]}